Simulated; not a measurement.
{"formula": "Sc4Rh2Pd3", "space_group": "P-3m1", "property": "plasma frequency and Fermi velocity", "method": {"name": "r²SCAN", "program": "The DFT code and BoltzTraP2 26.3.1", "known_error": "In our tests on 28 metals, its plasma frequencies missed the measured ones by 13% in the median and were mostly too high, most of all in the magnets Fe and FeSn, at 1.7 and 2.6 times the measured."}, "notes": ["BoltzTraP2 interpolated the bands from 1103 irreducible k-points. The sums over the Fermi surface are at 300 K, without spin–orbit coupling. The plasma frequency is Drude's, unscreened. All electrons are taken to have one mean free path λ, which isn't calculated. Correlations that make electrons heavier are left out."], "values": {"plasma_frequency_eV": 4.02, "rms_fermi_velocity_1e5_m_per_s": 4.44, "resistivity_times_mean_free_path_1e-16_ohm_m2": 14.4, "lowest_plasma_frequency_eV": 3.67, "highest_plasma_frequency_eV": 4.64, "resistivity_times_mean_free_path_along_best_axis_1e-16_ohm_m2": 10.5, "resistivity_times_mean_free_path_along_worst_axis_1e-16_ohm_m2": 17.6}, "structure": {"cell": {"a": 4.486, "c": 8.712}, "sites": [["Sc", "2c", 0, 0, 0.3298], ["Sc", "2d", "1/3", "2/3", 0.1123], ["Rh", "2d", "1/3", "2/3", 0.7848], ["Pd", "1a", 0, 0, 0], ["Pd", "2d", "1/3", "2/3", 0.4344]], "relaxed_in": "r²SCAN", "starting_structure": "a calculated one from the Alexandria database"}, "ground_state": {"method": "r²SCAN", "program": "dft", "energy_above_hull_meV_per_atom": 104, "magnetic_order": "none"}, "notes_on_the_results": {"notes": ["The plasma frequency is 3.67 eV in the ab plane and 4.64 along c, with a root mean square of 4.02. On their own k-mesh, these sums have 0.53 states per eV and atom at the Fermi level.", "The resistivity times λ is 17.6 × 10⁻¹⁶ Ω m² in the ab plane and 10.5 along c, with a harmonic mean of 14.4."]}, "run_times": {"this_property": ["r²SCAN single point with band energies (9 atoms, 375 k-points, bands at 69 k-points): 25 s on 4 vCPUs (Intel Xeon).", "r²SCAN single point with band energies, 6 runs (9 atoms, 375 k-points): from 6 s (bands at 192 k-points) to 15 s (bands at 1,103 k-points) on 16 vCPUs, summing to 68 s.", "BoltzTraP2, band interpolation and Boltzmann transport, 4 runs (9 atoms): from 3 s (4 bands, 69 irreducible k-points) to 10 s (5 bands, 1,103 irreducible k-points) on 4 vCPUs (AMD EPYC), summing to 22 s.", "Together these used 21 vCPU-minutes."]}}